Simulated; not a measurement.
{"formula": "BaAu2SnSe4", "space_group": "I222", "property": "Pockels effect", "method": {"name": "r²SCAN perturbation theory for χ⁽²⁾, the Raman tensors and the Born charges, and r²SCAN+rVV10 finite displacements for the vibrations at Γ, in a clamped cell at 0 K and at low optical frequency", "program": "The DFT code, with our own scripts for combining those by Veithen, Gonze and Ghosez's formula", "known_error": "In our tests on three crystals whose gaps in r²SCAN are under 1.5 eV, CdSe's r was 0.9 times the measured one, GaAs's 1.4 times, and CuCl's had the wrong sign."}, "notes": ["r is in Voigt's notation, with x, y and z along a, b and c. Symmetry gives the entries that aren't listed, and all change sign in the inverted crystal.", "Each largest value is over all polarisations of the light and directions of the field. The field's sense, which isn't given, is the one that makes r positive, and its parts' signs follow that.", "A field E changes the refractive index n by −n³rE/2.", "A direction in square brackets is a lattice vector's.", "The values leave out spin–orbit coupling."], "caution": "The crystal's structure or ground state is in some doubt; see the notes after the results.", "structure": {"cell": {"a": 6.83, "b": 8.052, "c": 8.375}, "sites": [["Ba", "2a", 0, 0, 0], ["Au", "4j", 0, 0.5, 0.1757], ["Sn", "2c", 0, 0, 0.5], ["Se", "8k", 0.2136, 0.1829, 0.3209]], "relaxed_in": "r²SCAN+rVV10", "starting_structure": "a calculated one, made by putting other elements into a structure from the Materials Project or the Crystallography Open Database and relaxing it with the learned potential PET-OMat"}, "values": {"largest_r_pm_per_V": 5.02, "largest_n3r_pm_per_V": 89.6, "largest_n3r_over_the_permittivity_along_the_field_pm_per_V": 6.49, "of_the_largest_r": {"light_polarised": "along [011]", "field": "along a", "electrons_part_pm_per_V": 2.05, "ions_part_pm_per_V": 2.97, "clamped_permittivity_along_the_field": 14.1, "vibrations_that_give_most": [{"frequency_cm-1": 29, "part_pm_per_V": 2.83, "kinetic_energy": "57% on Ba, 29% on Se and 12% on Au"}, {"frequency_cm-1": 229, "part_pm_per_V": -0.65, "kinetic_energy": "63% on Se, 26% on Sn and 11% on Au"}, {"frequency_cm-1": 91, "part_pm_per_V": 0.59, "kinetic_energy": "46% on Sn, 38% on Se and 16% on Au"}]}, "of_the_largest_n3r_over_the_permittivity": {"light_polarised": "at θ = 53° from z and φ = 53° from x", "field": "at θ = 59° from z and φ = 28° from x", "refractive_index": 2.679, "r_pm_per_V": 4.4, "electrons_part_pm_per_V": 2.07, "ions_part_pm_per_V": 2.33, "clamped_permittivity_along_the_field": 13.0, "vibrations_that_give_most": [{"frequency_cm-1": 29, "part_pm_per_V": 1.65, "kinetic_energy": "57% on Ba, 29% on Se and 12% on Au"}, {"frequency_cm-1": 31, "part_pm_per_V": 0.47, "kinetic_energy": "47% on Ba, 27% on Au and 25% on Se"}]}, "r_pm_per_V": {"r41": 5.02, "r52": 3.91, "r63": 1.79}, "electrons_parts_pm_per_V": {"r41": 2.05, "r52": 1.75, "r63": 1.49}, "ions_parts_pm_per_V": {"r41": 2.97, "r52": 2.16, "r63": 0.3}, "refractive_indices_for_light_polarised": {"along a": 2.941, "along b": 2.72, "along c": 2.507}}, "ground_state": {"method": "r²SCAN+rVV10", "program": "dft", "energy_above_hull_meV_per_atom": 22, "magnetic_order": "none"}, "notes_on_the_results": {"notes": ["The electrons' response keeps r²SCAN's own gap, which is about 0.8 eV on its k-mesh, though a mesh can miss the band edges. The cell is clamped, as above its acoustic resonances, so the part that a piezoelectric strain adds is left out.", "The product n³r is largest for about the same light and field as r.", "The remaining notes are on the crystal's structure and ground state.", "The crystal lies 22 meV per atom above another structure of this formula, one built by analogy with a form of BaAu₂SnS₄, in space group C222_1.", "At its size, the gap in r²SCAN+rVV10 is typically 20 to 40% too narrow, by our tests, and can be under half the real one."]}, "run_times": {"this_property": ["r²SCAN DFPT Raman tensors and χ⁽²⁾ with their ground state (8 atoms, 4×4×4 k-mesh, 7×7×7 k-mesh for the density and further k-points of its own for the field's response): 3.9 min on 16 vCPUs (AMD EPYC).", "r²SCAN+rVV10 finite-difference Γ-point phonons with their ground state (8 atoms, 108 k-points): 45 s on 16 vCPUs (AMD EPYC).", "r²SCAN DFPT permittivity and Born charges with their ground state (8 atoms, 108 k-points, further k-points of its own for the field's response): 33 s on 16 vCPUs (AMD EPYC).", "Together these used 82 vCPU-minutes."]}}